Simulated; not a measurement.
{"material": "amorphous Ta₀.₈Sc₀.₂O₁.₆₇N₀.₄₂ on Si", "family": "amorphous insulators on silicon, germanium and other cubic channels", "design": {"channel": "Si", "host": "Ta", "guest": "Sc", "share": 0.2, "nitrogen": 0.2}, "what": "one cell of amorphous Ta₀.₈Sc₀.₂O₁.₆₇N₀.₄₂", "formula": "Sc6Ta25N13O52", "method": "Quenched from the melt with the learned potential PET-MAD, which also gave the vibrations, and relaxed with its cell in r²SCAN (our DFT code). The gap with vibrations is from one snapshot, so its difference from the gap at rest is noisy. A gap is at Γ. It passes over one filled level for every 20 anions, and up to as many empty ones that are spread over fewer than ten atoms. The optical permittivity is from r²SCAN in VASP.", "check_against_measurements": {"summary": "This method failed its check, against internal photoemission from one group on 12 channels and photoemission from seven groups on silicon. Between channels, a change in the insulator's conduction edge over the channel's valence edge was 0.68 eV off (root mean square), where 0.5 was allowed and predicting no change gives 0.70. A change of insulator was 0.69 eV off for electrons, against 0.64, and 0.87 for holes, against 0.92. Without silica, both were about twice as far off as predicting no change. Against internal photoemission, the conduction edges of insulators other than silica lay 0.5 eV too low on silicon, on average, and 0.5 eV too high on germanium. Barriers for holes were 0.7 eV too high on average, and Al₂O₃'s and HfO₂'s on silicon 0.9 to 2.3 eV too high. Nine of the alloy channels weren't compared, SiGe among them. The channel's gap, which the barrier for electrons subtracts, is unchecked, as are the density, the permittivity and the bonds.", "properties": {}}, "caveats": ["By our own rule, a cell is partly crystallised if its cations' strongest Bragg peak is over half a perfect crystal's. Glassy ones have 0.15 to 0.4 of it, and some lie between.", "The hybrid's gaps of these glasses can miss those of real films by about 2 eV either way. Silica's is 9.9 eV against a measured 8.9 (Afanas'ev and Stesmans, 2000)."], "quench_ps": 13.8, "partly_crystallised": false, "density_g_cm3": 7.078, "optical_permittivity_zz": 4.834, "gap_ev": {"r2scan": 3.012, "hse06": 3.84, "dielectric_dependent_pbe0": 4.253, "dielectric_dependent_pbe0_with_vibrations": 4.132}, "cations": {"Sc": {"anions_around": 6.833, "median_bond_angstrom": 2.187}, "Ta": {"anions_around": 5.52, "median_bond_angstrom": 1.986}}, "largest_force_left_ev_angstrom": 0.06, "structure_from_learned_potential": {"lattice_angstrom": [[11.098, 0.0, 0.0], [0.0, 11.098, 0.0], [0.0, 0.0, 11.098]], "sites_fractional": [["Ta", 0.272, 0.8826, 0.3852], ["O", 0.8841, 0.1635, 0.9332], ["Ta", 0.6914, 0.7867, 0.9884], ["O", 0.6539, 0.1299, 0.5331], ["O", 0.0318, 0.1163, 0.5222], ["O", 0.2608, 0.5758, 0.2085], ["Ta", 0.8496, 0.8645, 0.7196], ["Sc", 0.516, 0.9086, 0.1967], ["Ta", 0.8345, 0.5635, 0.1741], ["Ta", 0.1416, 0.2254, 0.4405], ["Ta", 0.7439, 0.3894, 0.6366], ["Ta", 0.7794, 0.0069, 0.2291], ["Ta", 0.3294, 0.6092, 0.8695], ["O", 0.2349, 0.3017, 0.3029], ["O", 0.2164, 0.5074, 0.7977], ["O", 0.6518, 0.5099, 0.7346], ["O", 0.8831, 0.8702, 0.3093], ["O", 0.8896, 0.3977, 0.2185], ["Sc", 0.5175, 0.3941, 0.8292], ["O", 0.6318, 0.2953, 0.9569], ["O", 0.3704, 0.9305, 0.0496], ["N", 0.8663, 0.1005, 0.3628], ["O", 0.8791, 0.5038, 0.6471], ["O", 0.0913, 0.7912, 0.0071], ["O", 0.9201, 0.6849, 0.4765], ["N", 0.5014, 0.5487, 0.2881], ["Ta", 0.2355, 0.8735, 0.9515], ["O", 0.2074, 0.0846, 0.3557], ["O", 0.2972, 0.9609, 0.5518], ["Ta", 0.5249, 0.2181, 0.5821], ["O", 0.8305, 0.2634, 0.7113], ["N", 0.8609, 0.9236, 0.5464], ["O", 0.3767, 0.4973, 0.4812], ["N", 0.4202, 0.4981, 0.9735], ["O", 0.2835, 0.7976, 0.8017], ["Ta", 0.5771, 0.673, 0.6893], ["O", 0.7478, 0.7452, 0.6711], ["O", 0.4023, 0.26, 0.9139], ["N", 0.2918, 0.1732, 0.0961], ["O", 0.1229, 0.0129, 0.9611], ["Ta", 0.6339, 0.3052, 0.126], ["O", 0.9172, 0.9896, 0.122], ["O", 0.6175, 0.2735, 0.7287], ["O", 0.4012, 0.3469, 0.6851], ["Sc", 0.7581, 0.7746, 0.4245], ["N", 0.4595, 0.3224, 0.1928], ["O", 0.7964, 0.0324, 0.7337], ["Sc", 0.8328, 0.1279, 0.5774], ["O", 0.3942, 0.9947, 0.3119], ["O", 0.7967, 0.6702, 0.0421], ["Ta", 0.9992, 0.1045, 0.0342], ["N", 0.4206, 0.5909, 0.7176], ["O", 0.8159, 0.3116, 0.4908], ["N", 0.5876, 0.688, 0.5104], ["O", 0.0365, 0.2264, 0.1391], ["O", 0.5052, 0.0964, 0.143], ["O", 0.1123, 0.8753, 0.4566], ["Ta", 0.9712, 0.9606, 0.428], ["N", 0.4067, 0.7685, 0.2825], ["O", 0.7656, 0.6419, 0.2996], ["O", 0.0144, 0.3097, 0.3716], ["N", 0.2961, 0.7074, 0.0228], ["Ta", 0.1432, 0.6924, 0.142], ["N", 0.5961, 0.384, 0.5259], ["Ta", 0.5119, 0.3928, 0.3737], ["Ta", 0.3389, 0.3474, 0.0525], ["Ta", 0.3528, 0.162, 0.2529], ["N", 0.7453, 0.1797, 0.1801], ["Sc", 0.0835, 0.3936, 0.2036], ["O", 0.7009, 0.4601, 0.1113], ["O", 0.6681, 0.3462, 0.3125], ["Ta", 0.2879, 0.4634, 0.6338], ["O", 0.4502, 0.0921, 0.6717], ["Ta", 0.4435, 0.6559, 0.4243], ["Ta", 0.4261, 0.0895, 0.98], ["O", 0.1403, 0.5591, 0.5775], ["O", 0.1846, 0.404, 0.0532], ["Ta", 0.9892, 0.6257, 0.6091], ["N", 0.0099, 0.5861, 0.1681], ["O", 0.8102, 0.8589, 0.8871], ["O", 0.4347, 0.2353, 0.4256], ["O", 0.5712, 0.0649, 0.9045], ["O", 0.5022, 0.8391, 0.6798], ["O", 0.3107, 0.7464, 0.4869], ["Ta", 0.4202, 0.643, 0.1602], ["O", 0.6829, 0.9278, 0.091], ["O", 0.9938, 0.764, 0.714], ["O", 0.5502, 0.7404, 0.0936], ["Ta", 0.8343, 0.2703, 0.323], ["Ta", 0.375, 0.9421, 0.6951], ["Sc", 0.726, 0.162, 0.8468], ["O", 0.1743, 0.8214, 0.2481], ["O", 0.321, 0.0145, 0.8494], ["O", 0.6585, 0.9161, 0.3208], ["O", 0.2039, 0.3226, 0.5646], ["O", 0.5977, 0.7276, 0.8603]]}, "structure_after_r2scan": {"lattice_angstrom": [[11.121, -0.034, -0.019], [-0.034, 10.952, 0.043], [-0.019, 0.043, 11.188]], "sites_fractional": [["Ta", 0.2718, 0.8883, 0.3832], ["O", 0.8885, 0.1613, 0.9313], ["Ta", 0.6884, 0.7894, 0.9873], ["O", 0.6541, 0.1286, 0.5361], ["O", 0.0341, 0.1117, 0.5256], ["O", 0.2558, 0.584, 0.2138], ["Ta", 0.8499, 0.8639, 0.7207], ["Sc", 0.5192, 0.9136, 0.1967], ["Ta", 0.829, 0.5621, 0.1737], ["Ta", 0.1418, 0.2218, 0.4422], ["Ta", 0.7443, 0.3904, 0.6362], ["Ta", 0.787, 0.0033, 0.2281], ["Ta", 0.3263, 0.6059, 0.8708], ["O", 0.2342, 0.2997, 0.305], ["O", 0.2169, 0.4994, 0.7979], ["O", 0.6496, 0.5114, 0.7341], ["O", 0.887, 0.8676, 0.3114], ["O", 0.8906, 0.3995, 0.2235], ["Sc", 0.5174, 0.3958, 0.8258], ["O", 0.6356, 0.2898, 0.9583], ["O", 0.3724, 0.9331, 0.0494], ["N", 0.8709, 0.0993, 0.3633], ["O", 0.8792, 0.5051, 0.65], ["O", 0.0914, 0.7956, 0.0071], ["O", 0.9207, 0.6817, 0.4749], ["N", 0.4963, 0.5506, 0.2898], ["Ta", 0.2379, 0.8758, 0.9506], ["O", 0.2022, 0.079, 0.3521], ["O", 0.2924, 0.9726, 0.5484], ["Ta", 0.5243, 0.2154, 0.5852], ["O", 0.8304, 0.2629, 0.7105], ["N", 0.8624, 0.9204, 0.5471], ["O", 0.3751, 0.4992, 0.4845], ["N", 0.4219, 0.4956, 0.9688], ["O", 0.2779, 0.7988, 0.7996], ["Ta", 0.5749, 0.675, 0.6912], ["O", 0.7437, 0.747, 0.674], ["O", 0.4052, 0.2572, 0.9118], ["N", 0.2908, 0.1711, 0.0933], ["O", 0.1273, 0.0171, 0.9591], ["Ta", 0.6299, 0.2945, 0.1262], ["O", 0.9246, 0.9865, 0.1224], ["O", 0.6179, 0.2735, 0.7277], ["O", 0.4038, 0.3448, 0.6834], ["Sc", 0.7586, 0.7738, 0.424], ["N", 0.4533, 0.3247, 0.1904], ["O", 0.7989, 0.0322, 0.7327], ["Sc", 0.8333, 0.1273, 0.5763], ["O", 0.3971, 0.0016, 0.3089], ["O", 0.7883, 0.6678, 0.041], ["Ta", 0.0031, 0.1057, 0.0338], ["N", 0.4169, 0.5908, 0.7192], ["O", 0.8154, 0.3129, 0.4911], ["N", 0.5871, 0.6867, 0.5121], ["O", 0.0373, 0.2288, 0.1387], ["O", 0.5126, 0.105, 0.1341], ["O", 0.1137, 0.8675, 0.4581], ["Ta", 0.9748, 0.9574, 0.4311], ["N", 0.4056, 0.7745, 0.2848], ["O", 0.7631, 0.6408, 0.2989], ["O", 0.0158, 0.3077, 0.3736], ["N", 0.2922, 0.7049, 0.0216], ["Ta", 0.1391, 0.6969, 0.1422], ["N", 0.5973, 0.3868, 0.5255], ["Ta", 0.5136, 0.3914, 0.3762], ["Ta", 0.339, 0.3476, 0.0489], ["Ta", 0.3481, 0.1662, 0.249], ["N", 0.7506, 0.1768, 0.1809], ["Sc", 0.0824, 0.3956, 0.2061], ["O", 0.6995, 0.452, 0.1145], ["O", 0.6629, 0.3355, 0.3115], ["Ta", 0.2873, 0.462, 0.6346], ["O", 0.4499, 0.0892, 0.6735], ["Ta", 0.4428, 0.6583, 0.4274], ["Ta", 0.4334, 0.0893, 0.9725], ["O", 0.1432, 0.5606, 0.5788], ["O", 0.1875, 0.4088, 0.0582], ["Ta", 0.9911, 0.6258, 0.6075], ["N", 0.0054, 0.5889, 0.1659], ["O", 0.8095, 0.8575, 0.8875], ["O", 0.4353, 0.2358, 0.429], ["O", 0.5757, 0.0552, 0.8987], ["O", 0.4959, 0.8391, 0.6772], ["O", 0.3173, 0.7558, 0.4915], ["Ta", 0.4166, 0.6489, 0.1656], ["O", 0.6864, 0.9294, 0.0925], ["O", 0.9931, 0.7629, 0.7134], ["O", 0.5453, 0.7454, 0.0932], ["Ta", 0.8342, 0.2693, 0.3251], ["Ta", 0.3665, 0.939, 0.6913], ["Sc", 0.7301, 0.1618, 0.8459], ["O", 0.1739, 0.8284, 0.2471], ["O", 0.3242, 0.0142, 0.848], ["O", 0.6622, 0.9154, 0.319], ["O", 0.2039, 0.3198, 0.5657], ["O", 0.5935, 0.7294, 0.8601]]}, "run_times": ["r²SCAN and HSE06 on the channel's crystal in our DFT code (8 atoms): 26 s on 16 vCPUs (Intel Xeon).", "melt, quench and vibrations of the glass with PET-MAD, 6 runs (96 atoms): 1,120 to 2,317 s each on 4 vCPUs (AMD EPYC, Intel Xeon).", "r²SCAN relaxation of the glass in our DFT code, 6 runs (96 atoms): 196 to 384 s each on 16 vCPUs (AMD EPYC, Intel Xeon).", "levels of the glass in our DFT code, once with HSE06 and twice with dielectric-dependent PBE0, 6 runs (96 atoms): 262 to 320 s each on 16 vCPUs (AMD EPYC, Intel Xeon).", "melt and quench of the insulator on the channel with PET-MAD, 10 runs (214 atoms): 662 to 1,153 s each on 16 vCPUs (AMD EPYC, Intel Xeon).", "r²SCAN relaxation of the stack in our DFT code, 10 runs (214 atoms): 136 to 565 s each on 16 vCPUs (AMD EPYC, Intel Xeon)."]}